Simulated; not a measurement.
{"formula": "ScCo3Si2", "space_group": "P6/mmm", "property": "Bader charges", "method": {"name": "r²SCAN, with Bader's analysis of the density", "program": "our DFT code", "known_error": "In our tests on over 100 crystals, our DFT code's and VASP's mean charges of an element differed by 0.01 e in the median, and by about 0.3 e at most, in perchlorates, where our DFT code's match a calculation with all the electrons."}, "notes": ["A Bader charge is not an oxidation state: in a salt it's usually smaller, and in an alloy it also counts how the atoms share the space.", "Our own script averages the atoms' charges, and gives any maximum of the density on a bond between two like atoms of a non-metal or metalloid to those atoms.", "Electrons between the atoms, as in an electride, count as an atom's unless the density has a maximum there.", "The remaining notes are on the crystal's structure and ground state.", "r²SCAN puts the magnetic metals Cr, Fe and Co too low in energy beside many of their compounds, so one that has been made can seem unstable, most of all where that element is among its competing phases."], "values": {"mean_charges_e": {"Sc": 1.67, "Co": -0.68, "Si": 0.18}, "mean_basin_volumes_Å3": {"Sc": 10.7, "Co": 13.6, "Si": 12.0}}, "structure": {"cell": {"a": 4.992, "c": 3.496}, "sites": [["Sc", "1a", 0, 0, 0], ["Co", "3g", 0.5, 0, 0.5], ["Si", "2c", "1/3", "2/3", 0]], "relaxed_in": "r²SCAN", "starting_structure": "a calculated one from the Open Quantum Materials Database"}, "ground_state": {"method": "r²SCAN", "program": "our DFT code", "energy_above_hull_meV_per_atom": 32, "magnetic_order": "none"}, "run_times": {"this_property": ["Our DFT code, r²SCAN single point with Bader charges (6 atoms, 1,400 k-points): 25 s on 4 vCPUs (AMD EPYC)."]}}